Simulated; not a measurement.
{"formula": "BaFeSi4O10", "space_group": "P4/nmm", "property": "electric field gradients and quadrupole couplings", "method": {"name": "r²SCAN+U (U = 2.5 eV on Fe)", "program": "dft", "known_error": "In our tests on 74 crystals, none a known magnet or with a U, 83 quadrupole couplings lay typically 10% from the measured ones, but small ones can be far off, and in four salts with nearly degenerate d orbitals Fe's Mössbauer splittings were mostly 1.6 to 3 times too large."}, "notes": ["The gradients are for atoms at rest. Vzz is the tensor's principal value of largest size. A coupling is the size of eQVzz/h, for the isotope's tabulated quadrupole moment Q (Stone, IAEA, INDC(NDS)-0833, 2021). A site's number counts its element's sites in the structure's order.", "The gradients are those of the magnetic state, whose order, uneven filling of the orbitals or slight distortion can give a site a gradient or an asymmetry that the structure's symmetry forbids. Where it makes a site's atoms differ, the largest is given. An NQR line leaves out the hyperfine field of that order, which would split it.", "The remaining notes are on the crystal's structure and ground state.", "In our tests on oxides, the gap in r²SCAN with a U missed measured ones by 0.5 eV on average, and was about as often too wide as too narrow.", "r²SCAN+U can choose the wrong magnetic order, or give one to a crystal that really has none."], "caution": "The crystal's structure or ground state is in some doubt; see the notes after the results.", "structure": {"origin_choice": 2, "cell": {"a": 7.619, "c": 7.926}, "sites": [["Ba", "2a", 0.75, 0.25, 0], ["Fe", "2c", 0.25, 0.25, 0.1771], ["Si", "8j", 0.0422, 0.0422, 0.695], ["O", "4e", 0, 0, 0.5], ["O", "8i", 0.25, 0.0032, 0.7286], ["O", "8j", 0.0659, 0.0659, 0.1702]], "relaxed_in": "r²SCAN+U (U = 2.5 eV on Fe)", "starting_structure": "a calculated one from the Open Quantum Materials Database"}, "values": {"sites": {"Ba": {"Vzz_1e21_V_per_m2": 1.51, "asymmetry": 0.0, "isotope": "137Ba", "quadrupole_coupling_size_MHz": 8.64, "highest_NQR_line_MHz": 4.32}, "Fe": {"Vzz_1e21_V_per_m2": 1.58, "asymmetry": 0.0}, "Si": {"Vzz_1e21_V_per_m2": -3.25, "asymmetry": 0.13}, "O1": {"Vzz_1e21_V_per_m2": 9.72, "asymmetry": 0.05, "Vzz_axis": "towards a neighbouring Si", "isotope": "17O", "quadrupole_coupling_size_MHz": 6.02, "highest_NQR_line_MHz": 1.8}, "O2": {"Vzz_1e21_V_per_m2": 8.46, "asymmetry": 0.28, "Vzz_axis": "at right angles to c", "isotope": "17O", "quadrupole_coupling_size_MHz": 5.24, "highest_NQR_line_MHz": 1.55}, "O3": {"Vzz_1e21_V_per_m2": 5.07, "asymmetry": 0.33, "Vzz_axis": "towards a neighbouring Si", "isotope": "17O", "quadrupole_coupling_size_MHz": 3.14, "highest_NQR_line_MHz": 0.923}}}, "ground_state": {"method": "r²SCAN+U", "program": "dft", "energy_above_hull_meV_per_atom": 10, "magnetic_order": "ferromagnetic", "kind_of_order_is_decided_in_this_method": false}, "notes_on_the_results": {"notes": ["By Löwdin's projections, O1's p orbital along the axis of Vzz holds 1.60 electrons, and the two across it 1.82 each on average; O2's p orbital along the axis of Vzz holds 1.60 electrons, and the two across it 1.81 each on average; O3's p orbital along the axis of Vzz holds 1.66 electrons, and the two across it 1.77 each on average. These counts move charge from anions to cations, so they compare only between sites with like neighbours, and to about 0.03 electron. In our tests such counts followed large changes of a gradient, but not always those of about 10%.", "The remaining notes are on the crystal's structure and ground state.", "The crystal lies 10 meV per atom above another structure of this formula, a measured one (COD 9000418) in space group P4/ncc.", "The magnetic order is undecided, since the lowest states are too close to rank with confidence.", "The gap depends on the order: in r²SCAN+U and on the same k-points, another state, with opposed spins and no net moment, has a gap that is 0.16 eV wider.", "The electrons with a U may settle in several states, and this is the lowest that a search found in this cell."]}, "run_times": {"this_property": ["r²SCAN+U single point with electric field gradients (32 atoms, 5×5×5 k-mesh, spin-polarised): 28 s on 16 vCPUs (AMD EPYC).", "r²SCAN+U single point (32 atoms, 5×5×5 k-mesh, spin-polarised): 42 s on 16 vCPUs (AMD EPYC).", "Together these used 19 vCPU-minutes."]}}